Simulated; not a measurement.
{"formula": "MnTe2", "space_group": "Pa-3", "property": "plasma frequency and Fermi velocity", "method": {"name": "r²SCAN+rVV10", "program": "The DFT code and BoltzTraP2 26.3.1", "known_error": "In our tests on 28 metals, its plasma frequencies missed the measured ones by 13% in the median and were mostly too high, most of all in the magnets Fe and FeSn, at 1.7 and 2.6 times the measured."}, "notes": ["BoltzTraP2 interpolated the bands from 510 irreducible k-points. The sums over the Fermi surface are at 300 K, without spin–orbit coupling, averaged over magnetic domains. The plasma frequency is Drude's, unscreened. All electrons are taken to have one mean free path λ, which isn't calculated. Correlations that make electrons heavier are left out.", "These are the figures of the magnetic order that is given, and can change much with that order.", "The remaining notes are on the crystal's structure and ground state.", "r²SCAN+rVV10 can give a metal moments that are too large, or that the real one lacks, and can choose the wrong order.", "r²SCAN's large moments on Mn made several metals' volumes over 5% too large in our tests."], "caution": "Some of these results are doubtful; see the notes after them.", "values": {"plasma_frequency_eV": 0.58, "rms_fermi_velocity_1e5_m_per_s": 2.63, "resistivity_times_mean_free_path_1e-16_ohm_m2": 427}, "structure": {"cell": {"a": 6.898}, "sites": [["Mn", "4a", 0, 0, 0], ["Te", "8c", 0.3837, 0.3837, 0.3837]], "relaxed_in": "r²SCAN+rVV10", "starting_structure": "a measured one from the Crystallography Open Database"}, "ground_state": {"method": "r²SCAN+rVV10", "program": "dft", "energy_above_hull_meV_per_atom": 0, "magnetic_order": "antiferromagnetic"}, "notes_on_the_results": {"notes": ["In this method it has few carriers, whose number rests on a slight overlap of the bands, so these figures are only rough.", "The remaining notes are on the crystal's structure and ground state.", "In its magnetic order, a distortion strains the crystal by up to 0.3%, which is averaged out in the structure that is given.", "The ground state's bands, in r²SCAN+rVV10, touch or overlap only slightly, and that functional can close a real gap."]}, "run_times": {"this_property": ["r²SCAN+rVV10 single point with band energies, 5 runs (12 atoms, 250 k-points, spin-polarised): from 33 s (bands at 78 k-points) to 79 s (bands at 510 k-points) on 16 vCPUs (AMD EPYC), summing to 4.7 min.", "BoltzTraP2, band interpolation and Boltzmann transport, 3 runs (12 atoms, 8 bands): from 2 s (78 irreducible k-points) to 2 s (510 irreducible k-points) on 4 vCPUs (Intel Xeon), summing to 6 s.", "Together these used 76 vCPU-minutes."]}}